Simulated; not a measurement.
{"formula": "SrCaSi2P4", "space_group": "I-4", "property": "orbital make-up of the electronic states", "method": {"name": "r²SCAN, with Löwdin's projections of the states", "program": "our DFT code", "known_error": "In our tests on 61 crystals, our DFT code and VASP agreed within 0.05 eV on a centre and 1 point on a share nine times in ten, but another choice of orbitals often changes a share by 10 to 60% of itself, and typically moves a centre by 0.1 eV, or by 0.3 for an early metal's d and 0.7 for a metal's p."}, "notes": ["Our DFT code projects the states on free atoms' orbitals, made orthogonal by Löwdin's method, and our own script averages over energy, so counts and shares are approximate.", "A shell's centre is the mean energy of the middle 80% of its filled states, over all its element's atoms, and its marks are the means around their 10% and 90% points. Its count includes its share of the bonds, so a formally empty shell has one too.", "Energies are from the valence-band top, and states are counted down to −17 eV. A shell may have gaps between its marks, so its centre is a mean and needn't be a level. Weight in a distant band can pull a mark far out, and the centre too.", "The shares of the highest filled and the lowest empty state are means over any states that are degenerate with them. Those within 0.3 eV can differ, since a flatter band nearby can outweigh that state.", "The rest of the states lies in shells that aren't named, such as most elements' outer s, or in no orbital, as between the atoms. At the lowest empty state it is so large that the named shells are a poor description. Most metals' empty p shells aren't projected on, so their neighbours' counts and shares take in part of that weight.", "The empty d shells of Sr and Ca are projected on for the shares, and not for the counts.", "The d shells of Sr and Ca are wide enough to take in part of the neighbours' states, so their weight in the filled states can be too high.", "The remaining notes are on the crystal's structure and ground state.", "The gap in r²SCAN is typically 20 to 30% too narrow, by our tests."], "structure": {"cell": {"a": 6.72, "c": 7.911}, "sites": [["Sr", "2a", 0, 0, 0], ["Ca", "2c", 0, 0.5, 0.25], ["Si", "2b", 0, 0, 0.5], ["Si", "2d", 0, 0.5, 0.75], ["P", "8g", 0.1649, 0.2437, 0.6318]], "relaxed_in": "r²SCAN", "starting_structure": "a calculated one from the Open Quantum Materials Database"}, "values": {"filled_shells": {"Si 3p": {"electrons_per_atom": 2.5, "centre_eV": null, "lower_mark_eV": null, "upper_mark_eV": -2.1}, "P 3p": {"electrons_per_atom": 4.2, "centre_eV": -2.72, "lower_mark_eV": -6.2, "upper_mark_eV": -1.0}}, "shares_within_0.3_eV_of_the_valence_band_top_percent": {"P 3p": 89, "Si 3p": 2, "Sr 4d": 2, "Ca 3d": 2, "the rest": 6}, "shares_within_0.3_eV_of_the_conduction_band_bottom_percent": {"Ca 3d": 23, "P 3p": 17, "Sr 4d": 16, "Si 3p": 11, "the rest": 33}, "shares_of_the_highest_filled_state_percent": {"P 3p": 92, "Sr 4d": 2, "Ca 3d": 2, "Si 3p": 1, "the rest": 4}, "shares_of_the_lowest_empty_state_percent": {"Ca 3d": 23, "Sr 4d": 20, "P 3p": 12, "Si 3p": 5, "the rest": 41}}, "ground_state": {"method": "r²SCAN", "program": "our DFT code", "energy_above_hull_meV_per_atom": 32, "magnetic_order": "none"}, "notes_on_the_results": {"notes": ["Part of Si 3p lies far down, among the s bands, which pull its lower mark down to −10.9 eV, and can pull its centre too, which comes out at −5.76 eV, so neither is given as a value."]}, "run_times": {"this_property": ["Our DFT code, r²SCAN single point with density of states, 2 runs (8 atoms, 6×6×6 k-mesh, 12×12×12 k-mesh for the density of states): 19 to 21 s each on 16 vCPUs (AMD EPYC).", "Of these, the runs added for the analysis of the shells (methods run: r²SCAN) used 5.6 vCPU-minutes.", "Of these, the runs added for the analysis of the band edges (methods run: r²SCAN) used 5.1 vCPU-minutes.", "A calculation may also rest on runs that weren't added for it."]}}